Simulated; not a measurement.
{"formula": "HfFeAs", "space_group": "Pnma", "property": "orbital make-up of the electronic states", "method": {"name": "r²SCAN, with Löwdin's projections of the states", "program": "our DFT code", "known_error": "In our tests on 61 crystals, our DFT code and VASP agreed within 0.05 eV on a centre and 1 point on a share nine times in ten, but another choice of orbitals often changes a share by 10 to 60% of itself, and typically moves a centre by 0.1 eV, or by 0.3 for an early metal's d and 0.7 for a metal's p."}, "notes": ["Our DFT code projects the states on free atoms' orbitals, made orthogonal by Löwdin's method, and our own script averages over energy, so counts and shares are approximate.", "A shell's centre is the mean energy of the middle 80% of its filled states, over all its element's atoms, and its marks are the means around their 10% and 90% points. Its count includes its share of the bonds, so a formally empty shell has one too.", "Energies are from the Fermi level, and states are counted down to −12 eV, or −17 for Hf 5d, As 4s and As 4p. A shell may have gaps between its marks, so its centre is a mean and needn't be a level. Weight in a distant band can pull a mark far out, and the centre too.", "Densities of states are of both spins, and are converged to about 5%, except beside narrow peaks and in dips. Those at the Fermi level are averaged over about 0.1 eV, so beside a steep edge they take in its tail.", "The rest of the states lies in shells that aren't named, such as most elements' outer s, or in no orbital, as between the atoms. Most metals' empty p shells aren't projected on, so their neighbours' counts and shares take in part of that weight.", "These states are calculated without spin–orbit coupling, which would split Hf 5d.", "The remaining notes are on the crystal's structure and ground state.", "r²SCAN puts the magnetic metals Cr, Fe and Co too low in energy beside many of their compounds, so one that has been made can seem unstable, most of all where that element is among its competing phases.", "r²SCAN can give a metal moments that are too large, or that the real one lacks, and can choose the wrong order."], "structure": {"cell": {"a": 6.539, "b": 3.659, "c": 7.776}, "sites": [["Hf", "4c", 0.0383, 0.25, 0.17], ["Fe", "4c", 0.1308, 0.25, 0.5622], ["As", "4c", 0.2618, 0.25, 0.8695]], "relaxed_in": "r²SCAN", "starting_structure": "a calculated one from the Materials Project"}, "values": {"filled_shells": {"Hf 5d": {"electrons_per_atom": 3.4, "centre_eV": -3.13, "lower_mark_eV": -8.6, "upper_mark_eV": -0.6}, "Fe 3d": {"electrons_per_atom": 6.8, "centre_eV": -2.81, "lower_mark_eV": -4.9, "upper_mark_eV": -0.9}, "As 4s": {"electrons_per_atom": 1.4, "centre_eV": -12.96, "lower_mark_eV": -13.7, "upper_mark_eV": -10.1}, "As 4p": {"electrons_per_atom": 3.8, "centre_eV": -5.18, "lower_mark_eV": -7.1, "upper_mark_eV": -2.6}}, "states_at_the_fermi_level_per_eV_per_atom": 0.39, "mean_states_per_eV_per_atom_in_ranges_from_the_fermi_level": {"−1.5 to 0 eV": 0.54, "−0.3 to 0 eV": 0.5, "0 to 0.3 eV": 0.41, "0 to 1.5 eV": 0.7}, "shares_at_the_fermi_level_percent": {"Fe 3d": 52, "Hf 5d": 36, "As 4p": 5, "As 4s": 1, "the rest": 6}, "states_at_the_fermi_level_per_eV_per_atom_of_its_element": {"Hf 5d": 0.43, "Fe 3d": 0.61, "As 4s": 0.009, "As 4p": 0.063}}, "ground_state": {"method": "r²SCAN", "program": "our DFT code", "energy_above_hull_meV_per_atom": 103, "magnetic_order": "antiferromagnetic"}, "notes_on_the_results": {"notes": ["Within 1.5 eV of the Fermi level the density of states, per eV and atom and averaged over about 0.1 eV, is highest (0.96) at +0.95 eV. Within 1.5 eV of the Fermi level it is lowest (0.32) at −0.85 eV.", "The remaining notes are on the crystal's structure and ground state.", "Another structure of this formula, one built by analogy with a form of HfRuAs, in space group P-62m, lies 21 meV per atom below the crystal."]}, "run_times": {"this_property": ["Our DFT code, r²SCAN single point with density of states (12 atoms, 300 k-points, 1,620-point k-mesh for the density of states, spin-polarised): 2.4 min on 16 vCPUs (AMD EPYC)."]}}